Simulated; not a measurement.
{"formula": "BaNiUSe3", "space_group": "Cmcm", "property": "magnetic ordering temperature, exchange couplings and magnons", "method": {"name": "r²SCAN linear response, with a classical Monte Carlo", "program": "The DFT code and UppASD 6.0.2", "known_error": "On insulators it came within a fifth of the measured ordering temperature for 10 of 16 in our first test, but within a quarter for only 3 of 11 in a second, where it gave 0.5 to 5 times the measured one."}, "notes": ["These values belong to the calculated collinear order, which may well not be the real one, and another order would have others.", "The spins are turned slightly, with all the electrons free to relax, and the energy is mapped on E = −Σ J e·e over pairs of unit vectors, so a positive J favours parallel spins.", "The response is on a k-mesh of 96 points, with 132 empty bands and a smearing of 0.05 eV.", "The Curie–Weiss temperature is much rougher than an ordering temperature, and can have the wrong sign where couplings compete.", "For Cr, Mn, Fe and Ni, r²SCAN's couplings are about 1.1 to 1.7 times too strong (judging by Alaei et al., arXiv:2504.15764). Classical spins order too low, which partly hides that in the temperature.", "The remaining notes are on the crystal's structure and ground state.", "A partly filled 5f shell has several states in r²SCAN, and a calculation can end in one that is up to 0.1 eV per atom above the lowest, with another gap and another ranking of the magnetic orders.", "The ground state's moments on uranium are the spins alone, without the orbital moments that spin–orbit coupling brings. The real moments on uranium, and their order, may be quite different, or they may vanish.", "r²SCAN puts the filled 5f levels of uranium too high and the empty ones too low, so the real gap may be much wider than r²SCAN's.", "r²SCAN+rVV10 can choose the wrong magnetic order, or give one to a crystal that really has none."], "caution": "Some of these results are doubtful; see the notes after them.", "structure": {"cell": {"a": 4.098, "b": 13.947, "c": 10.558}, "sites": [["Ba", "4c", 0, 0.2578, 0.25], ["Ni", "4c", 0, 0.5305, 0.25], ["U", "4a", 0, 0, 0], ["Se", "4c", 0, 0.9353, 0.25], ["Se", "8f", 0, 0.3642, 0.5684]], "relaxed_in": "r²SCAN+rVV10", "starting_structure": "a calculated one from the Alexandria database"}, "values": {"curie_temperature_K": null}, "ground_state": {"method": "r²SCAN+rVV10", "program": "dft", "energy_above_hull_meV_per_atom": 35, "magnetic_order": "ferrimagnetic", "kind_of_order_is_decided_in_this_method": false}, "notes_on_the_results": {"notes": ["Because of the f moments of U, none of the figures below is given as a value.", "In this calculation it is an insulator, with a gap of 0.27 eV. That is judged on a k-mesh, between whose points so narrow a gap may close. Its spins are Ni 0.26 and U 2.25 μB, with what they induce around them. Spin–orbit coupling is left out, and the functional describes the f moments of U badly, so what follows may be far from the truth.", "The chief couplings in meV, each with the first atom's number of such neighbours and how their spins lie: Ni–U −20.9 (4 at 3.37 Å, opposed), −0.20 (2 at 7.86 Å, opposed); Ni–Ni −1.1 (2 at 4.10 Å, parallel); U–U −2.3 (2 at 4.10 Å, parallel), −4.8 (2 at 5.28 Å, parallel), −2.4 (4 at 6.68 Å, parallel).", "All of one atom's couplings add up to: Ni +86.9, U +59.7 meV. In such a sum each counts as positive where it favours this order. The model fades them out between 7 and 14 Å, and each sum is of the faded ones, though the chief couplings are given whole. In the model, parallel spins lie 85 meV per spin above this order, with the structure held.", "In the model this order is stable against every small turn, so no spiral, canting or other order lies lower.", "In a classical Monte Carlo (UppASD) it orders at 125 K, against 288 K in mean field. In one direction its order has next to no stiffness, since its layers or chains are hardly coupled or since couplings cancel, and a lone layer or chain of such spins never quite orders. So the Monte Carlo's figure is only an estimate: the temperature at which the order spreads across the finite sample that was simulated, or across one of its layers. Whether and where the real crystal orders would depend on its anisotropy and on quantum fluctuations, which are left out. The Curie–Weiss temperature is −172 K for these classical spins. In a ferrimagnet the Curie–Weiss temperature describes only the susceptibility far above the transition, and says little about the transition itself.", "Magnons, by UppASD's linear spin-wave theory without anisotropy: their band is 739 meV wide, and the stiffness D of ħω = Dq² is 96 meV Å², the geometric mean of three principal values that run from 10 to 350. That is an exchange stiffness A of 0.51 pJ/m. The highest magnons lie above this calculation's gap of about 0.27 eV, though the theory assumes that they lie far below the electrons' own excitations. So their bandwidth may be far too high.", "With the same couplings, quantum spins that all had one S would have mean-field and Curie–Weiss temperatures (S + 1)/S times as large as these classical ones. But the model's moments differ in size, and if the real spins do too, no such factor holds.", "The remaining notes are on the crystal's structure and ground state.", "The magnetic order is undecided, since the lowest states are too close to rank with confidence.", "The gap depends on the order: in r²SCAN+rVV10 and on the same k-points, another state, with opposed spins and no net moment, has a gap that is 0.14 eV wider."]}, "run_times": {"this_property": ["r²SCAN single point (12 atoms, 81 k-points, spin-polarised, light settings): 37 s on 4 vCPUs (Intel Xeon).", "r²SCAN single point with exchange couplings (12 atoms, 96 k-points, spin-polarised): 13 min on 16 vCPUs (Intel Xeon).", "UppASD, classical Heisenberg Monte Carlo temperature scan with the model's ground state and spin waves (4 spins and 296 couplings per cell, supercells of some thousands of spins): 40 s on 16 vCPUs (AMD EPYC).", "Together these used 3.8 vCPU-hours."]}}